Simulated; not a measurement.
{"formula": "La2Pd5Al3", "space_group": "Ibam", "property": "plasma frequency and Fermi velocity", "method": {"name": "r²SCAN", "program": "The DFT code and BoltzTraP2 26.3.1", "known_error": "In our tests on 28 metals, its plasma frequencies missed the measured ones by 13% in the median and were mostly too high, most of all in the magnets Fe and FeSn, at 1.7 and 2.6 times the measured."}, "notes": ["BoltzTraP2 interpolated the bands from 1718 irreducible k-points. The sums over the Fermi surface are at 300 K, without spin–orbit coupling. The plasma frequency is Drude's, unscreened. All electrons are taken to have one mean free path λ, which isn't calculated. Correlations that make electrons heavier are left out."], "structure": {"cell": {"a": 10.78, "b": 12, "c": 6.018}, "sites": [["La", "8j", 0.2301, 0.1332, 0], ["Pd", "4a", 0, 0, 0.25], ["Pd", "8g", 0, 0.281, 0.25], ["Pd", "8j", 0.172, 0.4017, 0], ["Al", "4b", 0.5, 0, 0.25], ["Al", "8j", 0.0971, 0.8599, 0]], "relaxed_in": "r²SCAN", "starting_structure": "a calculated one from the Alexandria database"}, "values": {"plasma_frequency_eV": 3.08, "rms_fermi_velocity_1e5_m_per_s": 3.68, "resistivity_times_mean_free_path_1e-16_ohm_m2": 20.8, "lowest_plasma_frequency_eV": 2.74, "highest_plasma_frequency_eV": 3.39, "resistivity_times_mean_free_path_along_best_axis_1e-16_ohm_m2": 19.1, "resistivity_times_mean_free_path_along_worst_axis_1e-16_ohm_m2": 22.3}, "ground_state": {"method": "r²SCAN", "program": "dft", "energy_above_hull_meV_per_atom": 46, "magnetic_order": "none"}, "notes_on_the_results": {"notes": ["The plasma frequency is 3.39 eV along b, 3.08 along a and 2.74 along c, with a root mean square of 3.08. On their own k-mesh, these sums have 0.52 states per eV and atom at the Fermi level.", "The resistivity times λ is 19.1 × 10⁻¹⁶ Ω m² along b, 21.5 along a and 22.3 along c, with a harmonic mean of 20.8."]}, "run_times": {"this_property": ["r²SCAN single point with band energies, 11 runs (20 atoms, 144 k-points): from 27 s (bands at 51 k-points) to 3.7 min (bands at 645 k-points) on 16 vCPUs (Intel Xeon), summing to 20 min.", "BoltzTraP2, band interpolation and Boltzmann transport, 5 runs (20 atoms, 8 bands): from 3 s (51 irreducible k-points) to 18 s (1,718 irreducible k-points) on 4 vCPUs (AMD EPYC), summing to 32 s.", "Together these used 5.5 vCPU-hours."]}}